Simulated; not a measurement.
{"formula": "Zr2SnSiTe2", "space_group": "P-4m2", "property": "plasma frequency and Fermi velocity", "method": {"name": "r²SCAN", "program": "The DFT code and BoltzTraP2 26.3.1", "known_error": "In our tests on 28 metals, its plasma frequencies missed the measured ones by 13% in the median and were mostly too high, most of all in the magnets Fe and FeSn, at 1.7 and 2.6 times the measured."}, "notes": ["BoltzTraP2 interpolated the bands from 13454 irreducible k-points. The sums over the Fermi surface are at 300 K, without spin–orbit coupling. The plasma frequency is Drude's, unscreened. All electrons are taken to have one mean free path λ, which isn't calculated. Correlations that make electrons heavier are left out."], "values": {"plasma_frequency_eV": 1.94, "rms_fermi_velocity_1e5_m_per_s": 4.78, "resistivity_times_mean_free_path_1e-16_ohm_m2": 67.6, "lowest_plasma_frequency_eV": 1.03, "highest_plasma_frequency_eV": 2.26, "resistivity_times_mean_free_path_along_best_axis_1e-16_ohm_m2": 51.6, "resistivity_times_mean_free_path_along_worst_axis_1e-16_ohm_m2": 178}, "structure": {"cell": {"a": 3.946, "c": 8.782}, "sites": [["Zr", "2g", 0, 0.5, 0.2531], ["Sn", "1a", 0, 0, 0], ["Si", "1b", 0.5, 0.5, 0], ["Te", "2g", 0, 0.5, 0.6224]], "relaxed_in": "r²SCAN", "starting_structure": "a calculated one from the Open Quantum Materials Database"}, "ground_state": {"method": "r²SCAN", "program": "dft", "energy_above_hull_meV_per_atom": 55, "magnetic_order": "none"}, "notes_on_the_results": {"notes": ["The plasma frequency is 2.26 eV in the ab plane and 1.03 along c, with a root mean square of 1.94. On their own k-mesh, these sums have 0.14 states per eV and atom at the Fermi level.", "The resistivity times λ is 51.6 × 10⁻¹⁶ Ω m² in the ab plane and 178 along c, with a harmonic mean of 67.6."]}, "run_times": {"this_property": ["r²SCAN single point with band energies, 2 runs (6 atoms, 294 k-points): 10 s (bands at 72 k-points) and 17 s (bands at 147 k-points) on 4 vCPUs (AMD EPYC).", "r²SCAN single point with band energies, 17 runs (6 atoms, 294 k-points): from 7 s (bands at 360 k-points) to 46 s (bands at 2,691 k-points) on 16 vCPUs (AMD EPYC), summing to 6.8 min.", "BoltzTraP2, band interpolation and Boltzmann transport, 5 runs (6 atoms, 3 bands): from 3 s (72 irreducible k-points) to 44 s (2,400 irreducible k-points) on 4 vCPUs (AMD EPYC), summing to 61 s.", "BoltzTraP2, band interpolation and Boltzmann transport, 2 runs (6 atoms, 3 bands): 3.8 min (6,545 irreducible k-points) and 15 min (13,454 irreducible k-points) on 32 vCPUs.", "Together these used 12 vCPU-hours."]}}